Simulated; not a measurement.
{"material": "4 layers of GaSe, stacked as AbbA BccB CaaC BccB", "series": ["4 layers of GaSe: the stacking changes"], "method": "Plane-wave PAW DFT in VASP, with static nuclei and a dipole correction, for a free-standing stack. It's relaxed in r²SCAN+rVV10 at 480 eV and 12×12 k-points, and again in each of rev-vdW-DF2, optB86b-vdW and LDA, on that method's own lattice. The lattice is the lone layer's. HSE06-D3(BJ) gives single points on the r²SCAN+rVV10 structures, at 350 eV and 6×6 k-points. Levels are generalised Kohn–Sham ones, on the mesh and the lines of symmetry, or for HSE06 on its mesh and at the main method's edges and valleys. Spin–orbit coupling is left out unless it's named, and starts with spin were tried in r²SCAN+rVV10. Each layer's type of structure is assumed, and it may never have been made in that form. The stacking is chosen, and keeps its threefold symmetry. It needn't be the lowest. The FFT grids are set by hand, so that compared runs share them, and VASP warns wherever one is under its accurate size.", "definitions": "A stacking's letters are its planes' sites from the bottom, with capitals for the anions and a space between layers. Two layers are parallel if the sites run the same way from the first plane of each to its second. The binding energy is against the layers alone on the same lattice, per area of one interface, and a spacing is between the facing planes of atoms. The potential's step is the electrostatic potential in the vacuum above less that below, and so is positive where the dipole points up. An electron's vacuum level is that much higher below than above. The polarisation is the dipole per area, which is ε₀ times the step. The moved electrons are those that cross the middle of a gap as the layers are put together.", "known_errors": ["Against measurements, r²SCAN+rVV10's mean absolute error, as a share of their mean, is 16% for the steps of BN's and four dichalcogenides' parallel stacks of 2 to 6 layers (chiefly Wang et al., arXiv:2108.07659, and Cao et al., arXiv:2407.20303; 14 values, mostly too low; 18% in changes between like cases, with 13 of 16 the right way; mark met); 0.3% for hexagonal layers' lattice constants, against their bulk crystals' (11 values, mostly too high; 2.2% in changes between like cases, with 53 of 53 the right way; mark met); 1.6% for the distances between layers' middles, against their bulk crystals' (13 values, mostly too high; 3.4% in changes between like cases, with 67 of 67 the right way; mark met). The marks are our own, and were set beforehand.", "r²SCAN+rVV10's steps are 10% off measured ones in bilayers and 20% in thicker stacks, for BN and dichalcogenides. It puts MoS₂'s above those of WS₂, MoSe₂ and WSe₂, where the one study of all four puts it lowest.", "The LDA has no long-range dispersion. Its binding energies in an early sample of bilayers differ from r²SCAN+rVV10's by 34% (144 cases, mostly below, and 50% at worst).", "Band edges and gaps weren't checked against measurements. These methods' gaps, HSE06's included, are usually under a free layer's quasiparticle gap."], "layers": [{"layer": "GaSe", "structure": "of GaSe's type", "r²SCAN+rVV10": {"own_lattice_constant_A": 3.751, "strain_percent": 0.0, "size_of_its_own_step_V": 0.0}}], "each_layer_against_the_one_below": ["parallel", "parallel", "parallel"], "lattice_constant_A": {"r²SCAN+rVV10": 3.751, "rev-vdW-DF2": 3.783, "optB86b-vdW": 3.773, "LDA": 3.706}, "binding_energy_meV_per_A2": {"r²SCAN+rVV10": 15.01, "LDA": 8.88}, "spacings_from_the_bottom_A": {"r²SCAN+rVV10": [3.311, 3.306, 3.311], "rev-vdW-DF2": [3.212, 3.209, 3.211], "optB86b-vdW": [3.212, 3.208, 3.212], "LDA": [3.098, 3.096, 3.096]}, "potential's_step_mV": {"r²SCAN+rVV10": -17.6, "rev-vdW-DF2": -23.7, "optB86b-vdW": -23.4, "LDA": -30.1, "HSE06-D3(BJ)": -15.5}, "methods_agree_on_its_sign": "yes", "polarisation_pC_per_m": {"r²SCAN+rVV10": -0.156, "rev-vdW-DF2": -0.21, "optB86b-vdW": -0.207, "LDA": -0.267, "HSE06-D3(BJ)": -0.137}, "rise_of_the_mean_potential_at_the_atoms_from_each_layer_to_the_next_mV": {"r²SCAN+rVV10": [-10.8, -18.3, 11.4], "rev-vdW-DF2": [-12.4, -25.1, 13.7], "rev-vdW-DF2 with spin–orbit coupling": [-12.4, -25.0, 13.6], "optB86b-vdW": [-12.8, -24.4, 13.7], "LDA": [-21.3, -32.1, 23.3], "HSE06": [-7.4, -15.8, 7.7]}, "electrons_moved_up_across_each_gap_1e12_per_cm2": {"r²SCAN+rVV10": [0.6, 0.65, -0.61]}, "gap_eV": {"r²SCAN+rVV10": 1.708, "rev-vdW-DF2": 1.017, "rev-vdW-DF2 with spin–orbit coupling": 0.998, "optB86b-vdW": 1.104, "LDA": 1.183, "HSE06": 2.122}, "valence_and_conduction_edges_against_the_vacuum_above_eV": {"r²SCAN+rVV10": [-5.489, -3.781], "rev-vdW-DF2": [-5.42, -4.404], "rev-vdW-DF2 with spin–orbit coupling": [-5.397, -4.399], "optB86b-vdW": [-5.389, -4.285], "LDA": [-5.317, -4.134], "HSE06": [-5.725, -3.603]}, "their_places": {"r²SCAN+rVV10": ["0.07 of the way from Γ to K, with 13%, 35%, 37% and 14% on the layers from the bottom", "Γ, with 20%, 32%, 30% and 18% on the layers from the bottom"], "rev-vdW-DF2 with spin–orbit coupling": ["0.11 of the way from Γ to K, with 14%, 34%, 36% and 16% on the layers from the bottom", "Γ, with 22%, 29%, 28% and 20% on the layers from the bottom"], "HSE06": ["0.08 of the way from Γ to M, with 13%, 36%, 37% and 14% on the layers from the bottom", "Γ, with 20%, 32%, 30% and 18% on the layers from the bottom"]}, "r²SCAN+rVV10_structure": {"cell_A": [[3.2484, -1.8754, 0.0], [3.2484, 1.8754, 0.0], [0.0, 0.0, 43.0]], "fractional_positions": {"Se": "0.0000 0.0000 0.1633; 0.0000 0.0000 0.2739; 0.3333 0.3333 0.3509; 0.3333 0.3333 0.4616; 0.6667 0.6667 0.5384; 0.6667 0.6667 0.6491; 0.3333 0.3333 0.7261; 0.3333 0.3333 0.8367", "Ga": "0.3333 0.3333 0.1903; 0.3333 0.3333 0.2469; 0.6667 0.6667 0.3780; 0.6667 0.6667 0.4345; 0.0000 0.0000 0.5655; 0.0000 0.0000 0.6220; 0.6667 0.6667 0.7531; 0.6667 0.6667 0.8097"}}, "run_times": ["r²SCAN+rVV10 relaxation in VASP, 2 runs (4 atoms): 342 to 407 s each on 8 vCPUs (AMD EPYC).", "r²SCAN+rVV10 relaxation in VASP (16 atoms): 1,628 s on 32 vCPUs (AMD EPYC).", "r²SCAN+rVV10 relaxation in VASP (4 atoms): 218 s on 16 vCPUs (AMD EPYC).", "r²SCAN+rVV10 single point and bands in VASP (16 atoms): 821 s on 32 vCPUs (AMD EPYC).", "rev-vdW-DF2 relaxation in VASP, 2 runs (4 atoms): 113 to 240 s each on 8 vCPUs (Intel Xeon).", "rev-vdW-DF2 relaxation in VASP (16 atoms): 1,621 s on 16 vCPUs (AMD EPYC).", "rev-vdW-DF2 single point and bands in VASP (16 atoms): 262 s on 32 vCPUs (AMD EPYC).", "rev-vdW-DF2 single point and bands with spin–orbit coupling in VASP (16 atoms): 2,596 s on 32 vCPUs (AMD EPYC).", "optB86b-vdW relaxation in VASP, 2 runs (4 atoms): 100 to 213 s each on 8 vCPUs (AMD EPYC, Intel Xeon).", "optB86b-vdW relaxation in VASP (16 atoms): 574 s on 16 vCPUs (AMD EPYC).", "optB86b-vdW single point and bands in VASP (16 atoms): 284 s on 32 vCPUs (AMD EPYC).", "LDA relaxation in VASP, 2 runs (4 atoms): 64 to 106 s each on 8 vCPUs (AMD EPYC, Intel Xeon).", "LDA relaxation in VASP (16 atoms): 560 s on 16 vCPUs (AMD EPYC).", "LDA single point and bands in VASP (16 atoms): 288 s on 32 vCPUs (AMD EPYC).", "r²SCAN+rVV10 single points with spin in VASP (16 atoms): 1,443 s on 32 vCPUs (AMD EPYC).", "r²SCAN+rVV10 single points of the layers, together and alone, in VASP (16 atoms): 546 s on 32 vCPUs (AMD EPYC).", "HSE06-D3(BJ) single point in VASP (16 atoms): 1,858 s on 32 vCPUs (AMD EPYC)."]}